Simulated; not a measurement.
{"formula": "LaTaSi3", "space_group": "P6_3/mmc", "property": "relaxed structure and formation energy", "method": {"name": "r²SCAN", "program": "dft", "known_error": "On alloys and other crystals with few anions or none in our tests, it missed measured formation enthalpies by 0.05 eV per atom and volumes by 1.5% on average. Its competing phases and elements may have used one too. Put on one zero, their energies agreed within 0.13 meV per atom in nine of ten, but about one magnetic run in fifty ended in another state."}, "notes": ["A learned potential took the relaxation's first steps, and DFT finished it. No distortion of lower symmetry was looked for, except any that an order of spins or orbitals brings, so the crystal may be unstable against one.", "The values with spin–orbit coupling rest on a further run, with no atom moved. All the others leave it out.", "The hull is built from a list of measured and predicted phases of these elements, in the same method. Most of those were relaxed by a learned potential and then loosely by DFT, which in a few left the potential's cell as it was.", "In our tests the cohesive energies of 22 transition metals missed by 0.4 eV per atom on average, and a compound carries its elements' errors in proportion.", "The states at the Fermi level are averaged over about 0.1 eV.", "The formation energy is relative to double hcp La, bcc Ta and diamond Si.", "Our list of phases has no other structure of this formula, so none was compared."], "values": {"formation_energy_eV_per_atom": -0.639, "energy_above_hull_meV_per_atom": 15, "cohesive_energy_eV_per_atom": 5.82, "band_gap_eV": 0.0, "states_at_fermi_level_per_eV_per_atom": 0.48, "unenhanced_sommerfeld_coefficient_mJ_per_K2_per_mol_of_atoms": 1.12, "density_g_per_cm3": 6.92, "volume_Å3_per_atom": 19.39, "magnetic_order": "none", "formation_energy_with_spin_orbit_eV_per_atom": -0.64, "band_gap_with_spin_orbit_eV": 0.0, "states_at_fermi_level_with_spin_orbit_per_eV_per_atom": 0.47, "dimensions_of_bonding": 3, "is_polar": false, "nearest_neighbours_Å": {"Si–Si": 2.41, "Ta–Si": 2.63, "La–Si": 3.13}, "neighbours": {"La": "12 Si (6 at 3.13 and 6 at 3.22 Å) [distorted anticuboctahedron]", "Ta": "6 Si at 2.63 Å and 2 Ta at 2.91 Å", "Si": "2 Si at 2.41 Å, 2 Ta at 2.63 Å and 4 La (2 at 3.13 and 2 at 3.22 Å)"}, "shortest_distances_of_other_pairs_Å": {"La–Ta": 3.87}, "lowest_mixture_of_other_formulas": [{"formula": "LaSi2", "space_group": "I4_1/amd", "share_of_atoms": 0.6, "formation_energy_eV_per_atom": -0.705, "structure_is_from": "the Materials Project"}, {"formula": "Ta5Si3", "space_group": "I4/mcm", "share_of_atoms": 0.229, "formation_energy_eV_per_atom": -0.669, "structure_is_from": "the Materials Project"}, {"formula": "TaSi2", "space_group": "P6_422", "share_of_atoms": 0.171, "formation_energy_eV_per_atom": -0.46, "structure_is_from": "the Materials Project"}], "energy_above_that_mixture_meV_per_atom": 15}, "structure": {"cell": {"a": 6.206, "c": 5.812}, "sites": [["La", "2c", "1/3", "2/3", 0.25], ["Ta", "2a", 0, 0, 0], ["Si", "6h", 0.7962, 0.5924, 0.25]], "relaxed_in": "r²SCAN", "before_relaxation": {"source": "a calculated one from the Alexandria database", "space_group": "P6_3/mmc", "cell": {"a": 6.215, "c": 5.808}, "sites": [["La", "2c", "1/3", "2/3", 0.25], ["Ta", "2a", 0, 0, 0], ["Si", "6h", 0.7965, 0.593, 0.25]]}}, "notes_on_the_results": {"notes": ["The relaxed crystal is itself among the listed phases, one from Alexandria.", "No lower state came from starting with parallel or opposed spins."]}, "run_times": {"relaxation_and_ground_state": ["The learned potential PET-MAD, first guess at the structure, which DFT may not use (10 atoms): 11 s on 4 vCPUs (Intel Xeon).", "r²SCAN single point, 5 runs (10 atoms): from 5 s (6×6×6 k-mesh, light settings) to 13 s (6×6×6 k-mesh, spin-polarised, light settings) on 4 vCPUs, summing to 46 s.", "r²SCAN single point, 5 runs: from 7 s (10 atoms, 576 k-points) to 16 s (20 atoms, 108 k-points, spin-polarised, light settings) on 16 vCPUs, summing to 52 s.", "r²SCAN single point (20 atoms, 108 k-points, spin-polarised, light settings): 3 s on one H100 GPU.", "r²SCAN relaxation, 2 runs (10 atoms): 12 s (576 k-points, 3 steps) and 13 s (252 k-points, 5 steps) on 4 vCPUs (Intel Xeon).", "r²SCAN single point with band energies (10 atoms, 7×7×7 k-mesh, bands at 132 k-points): 25 s on 4 vCPUs (Intel Xeon Platinum 8488C).", "r²SCAN single point with density of states (10 atoms, 5×5×5 k-mesh, 10×10×10 k-mesh for the density of states): 11 s on 4 vCPUs (Intel Xeon 6975P-C).", "r²SCAN+SOC single point with density of states (10 atoms, 5×5×5 k-mesh, 10×10×10 k-mesh for the density of states): 10 s on 16 vCPUs (AMD EPYC).", "Together these used 24 vCPU-minutes and 3 s of an H100."]}}